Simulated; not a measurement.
{"series": "Capture at the (+2/+1) level of F_O in β-Ga₂O₃, alone and with a neighbouring defect", "what_changes": "the neighbour", "about": "These values are gathered from the members' own records, and the series may have further members that aren't given here. A pair of members is compared in the methods that have both. The methods disagree on it if two put it in opposite orders, each by more than any stated margin, and it's otherwise too close to tell if one is within that margin. Signs are counted likewise. A percentage is null where the mean size is within the margin. Agreement between methods doesn't show that they're right.", "quantities": [{"quantity": "the level above the valence band, in eV", "methods_and_checks": ["DFT, in supercells of 120 to 224 sites, with the screened hybrid HSE06, r²SCAN with 1/ε∞ of exact exchange (DD-r²SCAN), the middle-range hybrid HISS and plain r²SCAN. Each has its own band edges and its own curves, along the line between the two charges' minima. A small v is a vacancy. HSE06's levels passed their lab check, missing 55 measured ones, mostly in Si, Ge and GaN, by 0.13 eV on average (10% of the gap), while HISS's and r²SCAN's failed it. HSE06's differences within a host missed by 0.14 eV, nearly their own mean size, its only three in oxides were about 0.4 eV too shallow, and no gate oxide or silicon nitride was checked."], "members": [{"member": "F_O–N_O", "note": "It lies on site 1 of O's 3 kinds (3 Ga at a mean 1.91 Å in the crystal) and site 3 of O's 3 kinds (3 Ga at a mean 1.87 Å in the crystal). Its own record has further notes.", "HSE06": 1.21, "DD-r²SCAN": 1.6, "HISS": 1.68, "r²SCAN": 0.14}, {"member": "F_O–O_i", "note": "It lies on site 1 of O's 3 kinds (3 Ga at a mean 1.91 Å in the crystal). Its own record has further notes.", "HSE06": 1.11, "DD-r²SCAN": 1.76}, {"member": "F_O–S_O", "note": "It lies on site 1 of O's 3 kinds (3 Ga at a mean 1.91 Å in the crystal) and site 1 of O's 3 kinds (3 Ga at a mean 1.91 Å in the crystal). +2 is never the stable charge. Its own record has further notes.", "HSE06": 0.74, "DD-r²SCAN": 1.39, "r²SCAN": 0.06}, {"member": "F_O–Ti_Ga", "note": "It lies on site 1 of O's 3 kinds (3 Ga at a mean 1.91 Å in the crystal) and site 2 of Ga's 2 kinds (6 O at a mean 2.00 Å in the crystal). Its own record has further notes.", "HSE06": 2.86, "DD-r²SCAN": 3.32, "HISS": 3.07, "r²SCAN": 2.33}, {"member": "F_O–Fe_Ga", "note": "It lies on site 1 of O's 3 kinds (3 Ga at a mean 1.91 Å in the crystal) and site 2 of Ga's 2 kinds (6 O at a mean 2.00 Å in the crystal). Its own record has further notes.", "DD-r²SCAN": 0.56, "HISS": 0.48, "r²SCAN": 0.18}, {"member": "F_O–Ge_Ga", "note": "Its own record has further notes.", "HSE06": 3.9, "DD-r²SCAN": 4.62, "HISS": 4.69, "r²SCAN": 2.89}, {"member": "F_O–Sn_Ga", "note": "It lies on site 1 of O's 3 kinds (3 Ga at a mean 1.91 Å in the crystal) and site 2 of Ga's 2 kinds (6 O at a mean 2.00 Å in the crystal). +1 is never the stable charge. Its own record has further notes. It's outside the gap in r²SCAN.", "HSE06": 4.04, "DD-r²SCAN": 4.84, "HISS": 4.88, "r²SCAN": 3.11}]}, {"quantity": "the mean of the two charges' relaxation energies, in eV", "methods_and_checks": ["DFT, in supercells of 120 to 224 sites, with the screened hybrid HSE06, r²SCAN with 1/ε∞ of exact exchange (DD-r²SCAN), the middle-range hybrid HISS and plain r²SCAN. Each has its own band edges and its own curves, along the line between the two charges' minima. A small v is a vacancy. These missed their lab check: 20 in HSE06, mostly in GaN, were too large by 0.17 eV on average (53% of their mean), as an offset and not a factor, though changes within a host were good to 28%."], "members": [{"member": "F_O–N_O", "note": "It lies on site 1 of O's 3 kinds (3 Ga at a mean 1.91 Å in the crystal) and site 3 of O's 3 kinds (3 Ga at a mean 1.87 Å in the crystal). Its own record has further notes. HSE06's, DD-r²SCAN's, HISS's and r²SCAN's rest on an extended curve.", "HSE06": 3.19, "DD-r²SCAN": 3.43, "HISS": 3.76, "r²SCAN": 2.59}, {"member": "F_O–O_i", "note": "It lies on site 1 of O's 3 kinds (3 Ga at a mean 1.91 Å in the crystal). Its own record has further notes. r²SCAN's rests on an extended curve.", "HSE06": 1.67, "DD-r²SCAN": 1.8, "HISS": 1.86, "r²SCAN": 1.43}, {"member": "F_O–S_O", "note": "It lies on site 1 of O's 3 kinds (3 Ga at a mean 1.91 Å in the crystal) and site 1 of O's 3 kinds (3 Ga at a mean 1.91 Å in the crystal). +2 is never the stable charge. Its own record has further notes. r²SCAN's rests on an extended curve.", "r²SCAN": 0.81}, {"member": "F_O–Ti_Ga", "note": "It lies on site 1 of O's 3 kinds (3 Ga at a mean 1.91 Å in the crystal) and site 2 of Ga's 2 kinds (6 O at a mean 2.00 Å in the crystal). Its own record has further notes. r²SCAN's rests on an extended curve.", "HSE06": 1.19, "DD-r²SCAN": 1.27, "HISS": 1.3, "r²SCAN": 1.03}, {"member": "F_O–Fe_Ga", "note": "It lies on site 1 of O's 3 kinds (3 Ga at a mean 1.91 Å in the crystal) and site 2 of Ga's 2 kinds (6 O at a mean 2.00 Å in the crystal). Its own record has further notes. HSE06's, DD-r²SCAN's and r²SCAN's rest on an extended curve.", "HSE06": 1.11, "HISS": 1.21, "r²SCAN": 1.02}, {"member": "F_O–Ge_Ga", "note": "Its own record has further notes. HSE06's, DD-r²SCAN's, HISS's and r²SCAN's rest on an extended curve."}, {"member": "F_O–Sn_Ga", "note": "It lies on site 1 of O's 3 kinds (3 Ga at a mean 1.91 Å in the crystal) and site 2 of Ga's 2 kinds (6 O at a mean 2.00 Å in the crystal). +1 is never the stable charge. Its own record has further notes. HSE06's, DD-r²SCAN's and HISS's rest on an extended curve."}]}, {"quantity": "the classical barrier to capturing an electron, in eV, where the level is in the gap and the curves give one under 2.5", "methods_and_checks": ["DFT, in supercells of 120 to 224 sites, with the screened hybrid HSE06, r²SCAN with 1/ε∞ of exact exchange (DD-r²SCAN), the middle-range hybrid HISS and plain r²SCAN. Each has its own band edges and its own curves, along the line between the two charges' minima. A small v is a vacancy. These missed their lab check: half of 16 in HSE06 were 0.12 to 2.3 eV where the measured activation energy is under 0.09, so a high one doesn't show that the real capture is slow."], "members": [{"member": "F_O–N_O", "note": "It lies on site 1 of O's 3 kinds (3 Ga at a mean 1.91 Å in the crystal) and site 3 of O's 3 kinds (3 Ga at a mean 1.87 Å in the crystal). Its own record has further notes. HSE06's, DD-r²SCAN's, HISS's and r²SCAN's rest on an extended curve.", "DD-r²SCAN": 0.02, "r²SCAN": 0.06}, {"member": "F_O–O_i", "note": "It lies on site 1 of O's 3 kinds (3 Ga at a mean 1.91 Å in the crystal). Its own record has further notes."}, {"member": "F_O–S_O", "note": "It lies on site 1 of O's 3 kinds (3 Ga at a mean 1.91 Å in the crystal) and site 1 of O's 3 kinds (3 Ga at a mean 1.91 Å in the crystal). +2 is never the stable charge. Its own record has further notes."}, {"member": "F_O–Ti_Ga", "note": "It lies on site 1 of O's 3 kinds (3 Ga at a mean 1.91 Å in the crystal) and site 2 of Ga's 2 kinds (6 O at a mean 2.00 Å in the crystal). Its own record has further notes. HSE06's and r²SCAN's rest on an extended curve.", "HSE06": 0.0, "r²SCAN": 0.03}, {"member": "F_O–Fe_Ga", "note": "It lies on site 1 of O's 3 kinds (3 Ga at a mean 1.91 Å in the crystal) and site 2 of Ga's 2 kinds (6 O at a mean 2.00 Å in the crystal). Its own record has further notes."}, {"member": "F_O–Ge_Ga", "note": "Its own record has further notes. HSE06's, DD-r²SCAN's, HISS's and r²SCAN's rest on an extended curve."}, {"member": "F_O–Sn_Ga", "note": "It lies on site 1 of O's 3 kinds (3 Ga at a mean 1.91 Å in the crystal) and site 2 of Ga's 2 kinds (6 O at a mean 2.00 Å in the crystal). +1 is never the stable charge. Its own record has further notes. HSE06's, DD-r²SCAN's and HISS's rest on an extended curve."}]}, {"quantity": "the classical barrier to capturing a hole, in eV, where the level is in the gap and the curves give one under 2.5", "methods_and_checks": ["DFT, in supercells of 120 to 224 sites, with the screened hybrid HSE06, r²SCAN with 1/ε∞ of exact exchange (DD-r²SCAN), the middle-range hybrid HISS and plain r²SCAN. Each has its own band edges and its own curves, along the line between the two charges' minima. A small v is a vacancy. These missed their lab check: half of 16 in HSE06 were 0.12 to 2.3 eV where the measured activation energy is under 0.09, so a high one doesn't show that the real capture is slow."], "members": [{"member": "F_O–N_O", "note": "It lies on site 1 of O's 3 kinds (3 Ga at a mean 1.91 Å in the crystal) and site 3 of O's 3 kinds (3 Ga at a mean 1.87 Å in the crystal). Its own record has further notes."}, {"member": "F_O–O_i", "note": "It lies on site 1 of O's 3 kinds (3 Ga at a mean 1.91 Å in the crystal). Its own record has further notes. HSE06's and r²SCAN's rest on an extended curve.", "HSE06": 0.04, "DD-r²SCAN": 0.0, "HISS": 0.0}, {"member": "F_O–S_O", "note": "It lies on site 1 of O's 3 kinds (3 Ga at a mean 1.91 Å in the crystal) and site 1 of O's 3 kinds (3 Ga at a mean 1.91 Å in the crystal). +2 is never the stable charge. Its own record has further notes. r²SCAN's rests on an extended curve.", "HSE06": 0.01, "DD-r²SCAN": 0.04}, {"member": "F_O–Ti_Ga", "note": "It lies on site 1 of O's 3 kinds (3 Ga at a mean 1.91 Å in the crystal) and site 2 of Ga's 2 kinds (6 O at a mean 2.00 Å in the crystal). Its own record has further notes."}, {"member": "F_O–Fe_Ga", "note": "It lies on site 1 of O's 3 kinds (3 Ga at a mean 1.91 Å in the crystal) and site 2 of Ga's 2 kinds (6 O at a mean 2.00 Å in the crystal). Its own record has further notes. DD-r²SCAN's and r²SCAN's rest on an extended curve.", "DD-r²SCAN": 0.05}, {"member": "F_O–Ge_Ga", "note": "Its own record has further notes."}, {"member": "F_O–Sn_Ga", "note": "It lies on site 1 of O's 3 kinds (3 Ga at a mean 1.91 Å in the crystal) and site 2 of Ga's 2 kinds (6 O at a mean 2.00 Å in the crystal). +1 is never the stable charge. Its own record has further notes."}]}]}